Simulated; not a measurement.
{"formula": "RbTiI3", "space_group": "P1", "property": "effective masses", "method": {"name": "r²SCAN+U+rVV10 without spin–orbit coupling or phonons, as the bare bands' conductivity masses, averaged over each edge's carriers at 300 K", "program": "The DFT code and BoltzTraP2 26.3.1"}, "notes": ["A carrier's mass is the harmonic mean over directions.", "The distance to the next band is the least at one k-point, among the states within 0.1 eV of the edge.", "A density-of-states mass is that of one band with both spins which would hold as many carriers.", "Spin–orbit coupling on its heavy atoms can change the masses markedly.", "The moments are held in their order, which a real crystal may have lost at 300 K. Another order, even of nearly the same energy, can halve or double a heavy mass.", "Values are capped at 50 mₑ. A heavier mass is only rough, and the interpolation's noise can make it far too light.", "These masses can depend strongly on the U, and with the same U two codes differed by a quarter in one of our tests. Real carriers in such a crystal may hop as small polarons, which are left out.", "Coordinates of k are in the reciprocal axes of the conventional cell.", "The remaining notes are on the crystal's structure and ground state.", "In our tests on five chlorides and bromides, the gap in r²SCAN with a U was up to 1.5 eV too narrow.", "r²SCAN+U+rVV10 can choose the wrong magnetic order, or give one to a crystal that really has none.", "With a U, an order of the d orbitals can distort a crystal far more than it really does."], "caution": "Some of these results are doubtful; see the notes after them.", "values": {"electron_mass_mₑ": "over 50", "electron_masses_by_direction_mₑ": {"at 2° from a": 37, "at 15° from b": "over 50", "at 15° from the normal to the ab plane": "over 50"}, "electron_density_of_states_mass_mₑ": 14, "effective_density_of_conduction_states_at_300_K_per_cm3": 1.3e+21, "conduction_bottom_at": "zone-boundary point k = (0.5, 0.5, 0)", "distance_to_the_next_conduction_band_of_its_spin_eV": 0.01, "distance_to_the_conduction_bottom_of_the_other_spin_eV": 0.0, "hole_mass_mₑ": 6.0, "hole_masses_by_direction_mₑ": {"along a": 2.0, "along b": "over 50", "along c": "over 50"}, "hole_density_of_states_mass_mₑ": 6.9, "effective_density_of_valence_states_at_300_K_per_cm3": 4.5e+20, "valence_top_at": "zone-boundary point k = (0.5, 0, 0.5)", "distance_to_the_next_valence_band_of_its_spin_eV": 0.0, "distance_to_the_valence_top_of_the_other_spin_eV": 0.0}, "structure": {"cell": {"a": 6.936, "b": 13.943, "c": 24.178, "alpha": 89.93, "beta": 89.96, "gamma": 89.87}, "sites": [["Rb", "1a", 0, 0, 0], ["Rb", "1a", 0.0001, 0.0038, 0.3411], ["Rb", "1a", 0.0014, 0.4893, 0.1717], ["Rb", "1a", 0.0006, 0.4988, 0.4996], ["Rb", "1a", 0.0011, 0.5037, 0.8405], ["Rb", "1a", 0.003, 0.9909, 0.6715], ["Rb", "1a", 0.4977, 0.6574, 0.0002], ["Rb", "1a", 0.5003, 0.1584, 0.5008], ["Rb", "1a", 0.5004, 0.6728, 0.6698], ["Rb", "1a", 0.5006, 0.1733, 0.1704], ["Rb", "1a", 0.5033, 0.6624, 0.341], ["Rb", "1a", 0.5041, 0.164, 0.8407], ["Ti", "1a", 0.1991, 0.831, 0.5036], ["Ti", "1a", 0.1995, 0.331, 0.0039], ["Ti", "1a", 0.2006, 0.8314, 0.8373], ["Ti", "1a", 0.204, 0.3312, 0.3374], ["Ti", "1a", 0.3539, 0.3314, 0.671], ["Ti", "1a", 0.3551, 0.8313, 0.171], ["Ti", "1a", 0.6984, 0.8313, 0.8374], ["Ti", "1a", 0.7012, 0.8308, 0.5035], ["Ti", "1a", 0.7017, 0.3311, 0.0036], ["Ti", "1a", 0.7017, 0.3312, 0.3375], ["Ti", "1a", 0.8539, 0.3312, 0.671], ["Ti", "1a", 0.8551, 0.8311, 0.171], ["I", "1a", 0.1038, 0.2704, 0.58], ["I", "1a", 0.1041, 0.4982, 0.6865], ["I", "1a", 0.1048, 0.7719, 0.0796], ["I", "1a", 0.1054, 0.9979, 0.1873], ["I", "1a", 0.1066, 0.2231, 0.7462], ["I", "1a", 0.108, 0.7219, 0.2456], ["I", "1a", 0.4468, 0.9277, 0.4237], ["I", "1a", 0.4473, 0.9321, 0.7584], ["I", "1a", 0.4494, 0.4052, 0.0911], ["I", "1a", 0.4489, 0.4269, 0.9233], ["I", "1a", 0.449, 0.8979, 0.9274], ["I", "1a", 0.4499, 0.6627, 0.4958], ["I", "1a", 0.4506, 0.1629, 0.9949], ["I", "1a", 0.4508, 0.4311, 0.258], ["I", "1a", 0.4508, 0.9042, 0.5914], ["I", "1a", 0.4522, 0.3987, 0.4272], ["I", "1a", 0.4517, 0.6627, 0.8256], ["I", "1a", 0.4552, 0.1625, 0.3263], ["I", "1a", 0.603, 0.4391, 0.5956], ["I", "1a", 0.604, 0.9405, 0.0962], ["I", "1a", 0.6053, 0.1644, 0.6552], ["I", "1a", 0.6063, 0.3923, 0.7619], ["I", "1a", 0.6066, 0.6646, 0.1543], ["I", "1a", 0.6073, 0.8907, 0.2623], ["I", "1a", 0.9458, 0.9995, 0.8458], ["I", "1a", 0.9492, 0.4994, 0.3454], ["I", "1a", 0.949, 0.7592, 0.7493], ["I", "1a", 0.9488, 0.763, 0.414], ["I", "1a", 0.949, 0.9996, 0.515], ["I", "1a", 0.9504, 0.2302, 0.0828], ["I", "1a", 0.9495, 0.4996, 0.0159], ["I", "1a", 0.9513, 0.2625, 0.9144], ["I", "1a", 0.9509, 0.7353, 0.9177], ["I", "1a", 0.9524, 0.258, 0.2498], ["I", "1a", 0.952, 0.7292, 0.5822], ["I", "1a", 0.9542, 0.2362, 0.4181]], "relaxed_in": "r²SCAN+U+rVV10 (U = 1.4 eV on Ti)", "starting_structure": "a measured one from the Crystallography Open Database"}, "ground_state": {"method": "r²SCAN+U+rVV10", "program": "dft", "energy_above_hull_meV_per_atom": 0, "magnetic_order": "ferrimagnetic"}, "notes_on_the_results": {"notes": ["The conduction band comes within 0.02 eV of its bottom at the zone-boundary point k = (0.5, 0, 0.5) too.", "Electrons, whose edge lies at the zone-boundary point k = (0.5, 0.5, 0): 36.6 mₑ at 2° from a, 72 at 15° from b and 190 at 15° from the normal to the ab plane, with a harmonic mean of 65. Their band comes within 0.02 eV of that edge at the zone-boundary point k = (0.5, 0, 0.5), where the gap counts as direct. Their density-of-states mass, that of one band with both spins which would hold as many carriers as all their valleys do, is 13.6 mₑ. At the edge's own wavevector, the next band of its spin lies 0.01 eV higher. Among the states within 0.1 eV of the edge, that vertical distance is no smaller. The other spin's edge lies at about the same level.", "Holes, whose edge lies at the zone-boundary point k = (0.5, 0, 0.5): 2.05 mₑ along a, 77 along b and over 690 along c, with a harmonic mean of 5.98. Their density-of-states mass, that of one band with both spins which would hold as many carriers as all their valleys do, is 6.90 mₑ. At the edge's own wavevector, the next band of its spin lies 0.02 eV lower. Among the states within 0.1 eV of the edge, that vertical distance falls to zero. The other spin's edge lies at about the same level.", "A check of the slopes at some points suggests that the interpolation makes the holes about 10% too heavy.", "The remaining notes are on the crystal's structure and ground state.", "The crystal's structure is within 0.1 Å of space group P6_3.", "The crystal's relaxation began in space group P6_3cm with 30 atoms in the primitive cell, and didn't keep that symmetry.", "Its opposed Ti moments are equal, as in an antiferromagnet, and it counts as ferrimagnetic only because no symmetry relates their sites."], "on_the_method": {"known_error": "We have no test on magnets or on bands as narrow as its electrons' and holes', whose masses depend strongly on the functional and the U, and whose real carriers often hop as small polarons."}}, "run_times": {"this_property": ["r²SCAN+U+rVV10 single point with band energies, 8 runs (60 atoms, 16 k-points, spin-polarised): from 3.0 min (bands at 1 k-point) to 32 min (bands at 160 k-points) on 16 vCPUs (AMD EPYC), summing to 2.8 h.", "BoltzTraP2, band interpolation and Boltzmann transport (60 atoms, 36 bands, 175 irreducible k-points): 5 s on 4 vCPUs (AMD EPYC).", "Together these used 44 vCPU-hours."]}}